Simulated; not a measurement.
{"subject": "diamond with Al on 1.56% of the C sites (2.8×10²¹ cm⁻³)", "series": ["Dopants on 1.56% of the C sites of diamond (2.8×10²¹ cm⁻³)", "Al in diamond"], "host": {"name": "diamond", "space_group": "Fd-3m", "conventional_vectors_ang": {"a": [3.56, 0.0, 0.0], "b": [0.0, 3.56, 0.0], "c": [0.0, 0.0, 3.56]}, "about": "Its lattice was relaxed beforehand in our DFT code, with r²SCAN.", "conduction_edge_at": "0.73 of the way from Γ to X", "valence_edge_at": "Γ"}, "cell": {"about": "One neutral dopant in a periodic cell with the undoped lattice, so the dopants form an ordered array, all of them substitutional, with no pairs, clusters or compensating defects. It doesn't show whether so much can be dissolved, or how much of it would be active in a real sample. In particular, one neutral dopant can't form a negative DX centre by taking another's electron.", "formula": "C63Al", "nearest_dopants_apart_ang": 7.1, "vectors_ang": [[7.119, 0.0, 0.0], [0.0, 7.119, 0.0], [0.0, 0.0, 7.119]]}, "structure": {"method": "r²SCAN in VASP 6.6.1 (our patched build), on a k-mesh of 4×4×4, shifted off Γ, with our own optimiser. PBEsol first relaxed 6 starts with no symmetry in a cell of 64 atoms: the dopant on its site, with its neighbours moved out or in, with a bond broken in either of two ways, and shaken. r²SCAN then relaxed the lowest few there, each with the symmetry that it nearly had, and the best once more with no symmetry and a bond stretched. A form with less symmetry is taken only if it's lower by about 0.03 eV. In r²SCAN, a dopant whose valence differs from the replaced atom's began with a moment, and unless one is given lost it, or was lower without it. A hybrid's own relaxation, which wasn't run, might trap a carrier that this leaves free.", "site": "C site, beside 4 C", "point_group": "-43m", "keeps_the_site's_symmetry": true, "dopant's_move_ang": 0.0, "bonds_ang": ["C 1.772", "C 1.772", "C 1.772", "C 1.772"], "the_replaced_atom's_bonds_ang": ["C 1.541", "C 1.541", "C 1.541", "C 1.541"], "atoms_near_the_dopant_ang": ["Al 0.000 0.000 0.000", "C -1.023 -1.023 -1.023", "C -1.023 1.023 1.023", "C 1.023 -1.023 1.023", "C 1.023 1.023 -1.023", "C -0.016 1.806 1.806", "C 0.016 1.806 -1.806", "C 0.016 -1.806 1.806", "C -0.016 -1.806 -1.806", "C 1.806 -0.016 1.806", "C 1.806 0.016 -1.806", "C 1.806 1.806 -0.016", "C 1.806 -1.806 0.016", "C -1.806 0.016 1.806", "C -1.806 -0.016 -1.806", "C -1.806 1.806 0.016", "C -1.806 -1.806 -0.016", "C 2.673 -0.889 -0.889", "C 2.673 0.889 0.889", "C -2.673 -0.889 0.889", "C -2.673 0.889 -0.889", "C -0.889 2.673 -0.889", "C -0.889 -2.673 0.889", "C -0.889 -0.889 2.673", "C -0.889 0.889 -2.673", "C 0.889 2.673 0.889", "C 0.889 -2.673 -0.889", "C 0.889 -0.889 -2.673", "C 0.889 0.889 2.673"]}, "lattice_strain": {"method": "r²SCAN in VASP 6.6.1 (our patched build): the doped cell's stress, less the undoped cell's and corrected for the plane waves' cutoff and the forces left on its atoms, over the host's stiffness. This is the strain that would free the cell, to first order, averaged over the dopant's orientations. It includes the free carriers' own effect. The bands below are at the undoped lattice, and the gap's further change is the undoped host's under this strain, in r²SCAN.", "known_error": "Against measured lattices, for 17 dopants in Si, Ge, diamond, GaAs, GaSb and two oxides, the median error in the strain over the dopants' density was 0.25 Å³, or 9%, with every sign right, which passed our check. In those oxides, Nb's in SrTiO₃ was 1% too large, and Sn's in In₂O₃ 37% too small. It has no layered host.", "mean_linear_strain_percent": 0.944, "linear_strain_over_the_dopants'_density_ang3": 3.41, "gap's_further_change_eV": -0.065}, "bands": {"method": "Each method is a self-consistent run in VASP 6.6.1 (our patched build) on the structure above, with a Gaussian smearing of 0.08 eV and no spin–orbit coupling. Our own script unfolds its orbitals by projecting them on the host's Bloch states. A doped cell's band edge is where most of the weight of the host's edge state has gone, so the dopant's own states may lie in the gap beyond it. Where the dopant splits degenerate states, an edge or valley is the mean of those that fold onto one k-point of the cell. Changes are from the same cell with no dopant, and an edge's own shift is against the mean potential at the cores of the host's atoms beyond the dopant's neighbours. A share on an atom is that of the weight within all the atoms' spheres. Carriers count as free where over half of their orbital (or 35%, if that gives a whole number of them) lies on the host's few states nearest the edge, or nearly all on its nearest dozen, and the edge itself holds some. Two filled orbitals that share one such state evenly count as one. The plane waves reach 430 eV, with the PAW files Al_GW and C_GW. Levels are from the doped cell's valence edge, and their ranges are over the k-points that were run. The dopant's own are the states with over a quarter of their weight on it, within the energies that were looked at. For these levels, an edge that isn't well defined is taken as the undoped cell's, aligned by the potential at the cores, or, in a cell with no free carriers or partly filled band, as its lowest empty level, if that is higher.", "known_error": "Which of a dopant's carriers are bound, and its own levels, weren't checked against measurements, and one dopant in a cell can't be a mixture of charge states. Mo on 6.25% of In₂O₃'s In sites has no free electrons here in HSE06, though measured Mo-doped films have 2 to 5×10²⁰ cm⁻³. In our tests on F in ZnO and Al in Si, a cutoff of 620 eV with finer grids moved the meta-GGAs' change of gap, Fermi level and mass by at most 1%. For Al in 54 atoms of Si, a finer k-mesh moved HSE06's by 3%, 1% and under 1%. The array's shape matters. For 147 dopants in two shapes of cell, scaled to one concentration, r²SCAN's change of gap differed by a median of 0.012 eV (28% of it), and for one in ten by over 0.04 eV, or more than its own size.", "HSE06, a screened hybrid": {"k_mesh": "3×3×3, through Γ", "spin": "It was started with a moment, and the array's moments are all parallel. An edge's level is the two spins' mean.", "outcome": "The dopant mixes so strongly with the host's valence band that its holes are neither clearly free nor clearly bound, so they are given no number, Fermi level or mass.", "moment_bohr_magnetons": {"in_the_dopant's_sphere": 0.08, "in_its_neighbours'": 0.26}, "undoped_gap_eV": 5.295, "conduction_edge": {"shift_eV": 0.068, "weight_kept_percent": 94, "on_the_dopant_percent": 2.5, "split_in_the_minority_spin_between": [{"shift_eV": 0.013, "weight_percent": 43}, {"shift_eV": 0.128, "weight_percent": 51}], "minority_spin_over_majority_eV": 0.015}, "valence_edge": {"note": "It isn't well defined, since the dopant spreads its weight over levels that lie well apart.", "split_in_the_minority_spin_between": [{"shift_eV": -0.963, "weight_percent": 36}, {"shift_eV": 0.835, "weight_percent": 61}]}, "impurity_bands_in_the_gap": [{"spin": "majority", "mean_eV": 0.12, "range_eV": [-0.23, 0.5], "filled_percent": 97, "on_the_dopant_percent": 11, "on_its_neighbours_percent": 29, "can_hold_electrons": 1}, {"spin": "minority", "mean_eV": 0.45, "range_eV": [0.23, 0.83], "filled_percent": 57, "on_the_dopant_percent": 14, "on_its_neighbours_percent": 35, "can_hold_electrons": 2}], "energies_looked_at_eV": [0.8, 8.6]}, "r²SCAN, a meta-GGA": {"k_mesh": "6×6×6, shifted off Γ", "spin": "It was started with a moment, and the array's moments are all parallel. An edge's level is the two spins' mean.", "outcome": "The dopant mixes so strongly with the host's valence band that its holes are neither clearly free nor clearly bound, so they are given no number, Fermi level or mass.", "moment_bohr_magnetons": {"cell": 0.21, "in_the_dopant's_sphere": 0.02, "in_its_neighbours'": 0.07}, "undoped_gap_eV": 4.331, "conduction_edge": {"shift_eV": 0.079, "weight_kept_percent": 93, "on_the_dopant_percent": 2.2, "split_in_the_minority_spin_between": [{"shift_eV": 0.03, "weight_percent": 45}, {"shift_eV": 0.129, "weight_percent": 48}], "minority_spin_over_majority_eV": 0.005}, "valence_edge": {"note": "It isn't well defined, since the dopant spreads its weight over levels that lie well apart.", "split_in_the_minority_spin_between": [{"shift_eV": -1.018, "weight_percent": 31}, {"shift_eV": 0.604, "weight_percent": 66}]}, "impurity_bands_in_the_gap": [{"spin": "majority", "mean_eV": 0.15, "range_eV": [-0.1, 0.56], "filled_percent": 81, "on_the_dopant_percent": 13, "on_its_neighbours_percent": 33, "can_hold_electrons": 2}, {"spin": "minority", "mean_eV": 0.21, "range_eV": [-0.04, 0.6], "filled_percent": 71, "on_the_dopant_percent": 13, "on_its_neighbours_percent": 33, "can_hold_electrons": 2}], "energies_looked_at_eV": [-1.9, 7.6]}, "TASK, a meta-GGA made for band gaps": {"k_mesh": "6×6×6, shifted off Γ", "spin": "It was started with a moment, and lost it.", "outcome": "The dopant mixes so strongly with the host's valence band that its holes are neither clearly free nor clearly bound, so they are given no number, Fermi level or mass.", "undoped_gap_eV": 4.302, "conduction_edge": {"shift_eV": 0.094, "weight_kept_percent": 92, "on_the_dopant_percent": 1.9, "split_between": [{"shift_eV": 0.046, "weight_percent": 47}, {"shift_eV": 0.145, "weight_percent": 45}]}, "valence_edge": {"note": "It isn't well defined, since the dopant spreads its weight over levels that lie well apart.", "split_between": [{"shift_eV": -1.209, "weight_percent": 25}, {"shift_eV": 0.557, "weight_percent": 72}]}, "impurity_bands_in_the_gap": [{"mean_eV": 0.17, "range_eV": [-0.22, 0.56], "filled_percent": 60, "on_the_dopant_percent": 11, "on_its_neighbours_percent": 29, "can_hold_electrons": 2}], "energies_looked_at_eV": [-1.9, 7.7], "notes": ["It may also have a state with a moment, as another method does. Their energies weren't compared."]}, "LAK, a meta-GGA made for gaps and bonding": {"k_mesh": "6×6×6, shifted off Γ", "spin": "It was started with a moment, and the array's moments are all parallel. An edge's level is the two spins' mean.", "outcome": "The dopant mixes so strongly with the host's valence band that its holes are neither clearly free nor clearly bound, so they are given no number, Fermi level or mass.", "moment_bohr_magnetons": {"cell": 0.28, "in_the_dopant's_sphere": 0.03, "in_its_neighbours'": 0.09}, "undoped_gap_eV": 4.748, "conduction_edge": {"shift_eV": 0.075, "weight_kept_percent": 93, "on_the_dopant_percent": 2.2, "split_in_the_minority_spin_between": [{"shift_eV": 0.03, "weight_percent": 48}, {"shift_eV": 0.132, "weight_percent": 44}], "minority_spin_over_majority_eV": 0.007}, "valence_edge": {"note": "It isn't well defined, since the dopant spreads its weight over levels that lie well apart.", "split_in_the_minority_spin_between": [{"shift_eV": -1.017, "weight_percent": 31}, {"shift_eV": 0.641, "weight_percent": 65}]}, "impurity_bands_in_the_gap": [{"spin": "majority", "mean_eV": 0.18, "range_eV": [-0.08, 0.58], "filled_percent": 83, "on_the_dopant_percent": 13, "on_its_neighbours_percent": 33, "can_hold_electrons": 2}, {"spin": "minority", "mean_eV": 0.26, "range_eV": [0.01, 0.64], "filled_percent": 70, "on_the_dopant_percent": 13, "on_its_neighbours_percent": 34, "can_hold_electrons": 2}], "energies_looked_at_eV": [-2.0, 7.9]}}, "run_times": ["PBEsol relaxation of a doped cell in VASP, 6 runs (64 atoms): 98 to 261 s each on 8 vCPUs (AMD EPYC, Intel Xeon).", "r²SCAN relaxation of a doped cell in VASP, 2 runs (64 atoms): 143 to 356 s each on 8 vCPUs (AMD EPYC, Intel Xeon).", "r²SCAN relaxation of a doped cell in VASP (64 atoms): 1,283 s on 32 vCPUs (AMD EPYC).", "r²SCAN bands of the doped cell in VASP, 2 runs (64 atoms): 291 to 373 s each on 16 vCPUs (AMD EPYC).", "r²SCAN stress of the doped cell in VASP (64 atoms): 451 s on 16 vCPUs (AMD EPYC).", "r²SCAN stress of the undoped cell in VASP (64 atoms): 388 s on 8 vCPUs (AMD EPYC).", "r²SCAN bands of the undoped cell in VASP (64 atoms): 237 s on 16 vCPUs (AMD EPYC).", "r²SCAN bands of the undoped cell with carriers in a uniform background in VASP (64 atoms): 231 s on 16 vCPUs (AMD EPYC).", "TASK bands of the doped cell in VASP (64 atoms): 568 s on 16 vCPUs (AMD EPYC).", "TASK bands of the undoped cell in VASP (64 atoms): 213 s on 16 vCPUs (AMD EPYC).", "TASK bands of the undoped cell with carriers in a uniform background in VASP (64 atoms): 199 s on 16 vCPUs (AMD EPYC).", "LAK bands of the doped cell in VASP (64 atoms): 521 s on 16 vCPUs (AMD EPYC).", "LAK bands of the undoped cell in VASP (64 atoms): 275 s on 16 vCPUs (AMD EPYC).", "LAK bands of the undoped cell with carriers in a uniform background in VASP (64 atoms): 172 s on 16 vCPUs (AMD EPYC).", "HSE06 bands of the doped cell in VASP (64 atoms): 4,270 s on 32 vCPUs (AMD EPYC).", "HSE06 bands of the undoped cell in VASP (64 atoms): 2,014 s on 32 vCPUs (AMD EPYC)."]}